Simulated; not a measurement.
{"material": "amorphous Ge₃₀As₅Se₆₅", "nominal_atomic_percent": {"As": 5.0, "Ge": 30.0, "Se": 65.0}, "how_its_cells_were_made": "A learned potential (a NEP) cooled 6 melts of about 100 atoms (starting temperature 1200 K) at 0.7 K/ps, under 0.3 GPa, and another, PET-MAD, annealed them. VASP, in r²SCAN+rVV10 without spin, then relaxed each glass's atoms and volume at 0 K. The melts were cooled under a load, which was chosen to bring six trial glasses near their measured densities. So fast a quench leaves more disorder than a real glass has, and the composition may really crystallise or unmix.", "cells": 6, "density": {"method": "The volume that VASP's r²SCAN+rVV10 gave after the learned potential's quench.", "known_error": "It was about 4% under the measured density in 32 chalcogenide glasses and films.", "g_per_cm3": 4.15}, "thermal_conductivity": {"method": "Calculated by the harmonic theory of Allen and Feldman, in r²SCAN+rVV10 without spin, by our plane-wave PAW DFT code. That relaxed each cell's atoms again at its volume, to 0.003 eV/Å, and found its force constants by perturbation theory, at 300 eV and Γ. They were interpolated to 4×4×4 wavevectors, with the long-ranged forces of the Born charges. Those forces are left out in cell 3, where the filled and empty levels at that k-point, which may be a defect's, lie within 0.5 eV, and the levels there are smeared by 0.05 eV. A mode's diffusivity sums its couplings to the others by the heat flux, and we gave that sum's delta function a Gaussian's standard deviation of 0.39 to 0.43 meV, which is four spacings of the lower half of the modes. The modes have Bose–Einstein statistics, and the structure is frozen at every temperature. Anharmonicity, the long free paths of sound waves, any electrons' heat and a film's interfaces are left out.", "known_error": "It usually reads low, and it failed its check on changes. For about 35 chalcogenide glasses and films at room temperature, it gave a median of about 0.75 of the measured value, and 0.6 to 1.15 for eight in ten. Most bulk selenides read about 0.7, as did Ge₂Sb₂Te₅, the best-measured film, while one laboratory's films and two Te-rich glasses mostly read high. It followed the changes among bulk Ge–Ga–Se glasses, but among like tellurides it did worse than assuming none. Other temperatures are unchecked, and many such glasses soften or crystallise below 600 K.", "numerical_tests": "In tests on about ten chalcogenide cells, another k-point moved the value at 300 K by up to 4%, and the recommended 500 eV by about 1% at most. Leaving out the Born charges' forces lowered it by 2 to 6%. VASP's force constants, with our own sum, gave 7% more in one cell. Twice the atoms moved GeSe₂'s by −1 ± 3%.", "cautions": ["Some of these results are doubtful; see the notes after them."], "at_300_k_w_per_m_k": 0.156, "its_standard_error_over_the_cells": 0.004, "by_cell_at_300_k_w_per_m_k": {"1": 0.144, "2": 0.17, "3": 0.151, "4": 0.167, "5": 0.149, "6": 0.156}, "thermal_diffusivity_at_300_k_mm2_per_s": 0.123, "by_temperature_w_per_m_k": {"100 K": 0.137, "150 K": 0.147, "200 K": 0.152, "250 K": 0.155, "300 K": 0.156, "400 K": 0.158, "500 K": 0.159, "600 K": 0.159}, "notes_on_the_results": {"cautions": ["In cell 6, some interpolated modes away from Γ are imaginary, and are left out."]}}, "minimum_thermal_conductivity": {"method": "Cahill and Pohl's formula, for comparison, with the speeds of sound from Voigt's averages of VASP's r²SCAN+rVV10 elastic constants. For those a learned potential proposed how the ions follow a strain.", "known_error": "It reads high. For about 35 chalcogenides, the value at 300 K was a median 1.3 times the measured one, and 1.1 to 2.1 for eight in ten. Such cells' Young's moduli average about 14% under the measured ones, so the speeds are probably a little low.", "longitudinal_and_transverse_speeds_km_per_s": [2.2, 1.22], "at_300_k_w_per_m_k": 0.26, "at_high_temperature_w_per_m_k": 0.26}, "thermodynamics": {"method": "Our harmonic sums over the same r²SCAN+rVV10 modes of our DFT code, at constant volume.", "known_error": "They weren't checked against measurements. They leave out anharmonicity, expansion, the glass transition and the configurational entropy.", "heat_capacity_j_per_g_k": {"100 K": 0.216, "150 K": 0.262, "200 K": 0.285, "250 K": 0.298, "300 K": 0.306, "400 K": 0.313, "500 K": 0.317, "600 K": 0.319}, "vibrational_entropy_at_300_k_j_per_k_and_mole_of_atoms": 39.8, "zero_point_energy_mev_per_atom": 28.5}, "vibrations": {"method": "Our sums over the same harmonic r²SCAN+rVV10 modes and Allen–Feldman diffusivities of our DFT code, with the cells pooled. A participation ratio is 1 where all atoms share a mode's energy equally.", "known_error": "They weren't checked against measurements. In four cells of various glasses, VASP's wavenumbers agreed within about 5 cm⁻¹ (root mean square). So small a cell describes the lowest band poorly, and overstates a localised mode's participation ratio.", "columns": ["per cent of the modes", "their mean diffusivity in mm²/s", "per cent of the conductivity at 300 K", "their mean participation ratio at Γ", "per cent of the infrared intensity at Γ, by the Born charges of cells 1, 2, 4, 5 and 6"], "by_wavenumber_per_cm": {"0 to 20": [2.6, 0.492, 10.8, 0.4, 0.2], "20 to 40": [7.5, 0.311, 20.2, 0.46, 0.4], "40 to 60": [9.2, 0.23, 18.2, 0.45, 1.0], "60 to 80": [11.0, 0.172, 16.1, 0.46, 1.6], "80 to 100": [10.7, 0.136, 12.4, 0.46, 2.8], "100 to 120": [8.0, 0.106, 7.1, 0.43, 2.9], "120 to 140": [4.7, 0.069, 2.7, 0.32, 1.7], "140 to 160": [2.9, 0.037, 0.9, 0.24, 1.0], "160 to 180": [1.2, 0.008, 0.1, 0.07, 2.3], "180 to 200": [5.2, 0.023, 1.0, 0.14, 5.1], "200 to 220": [5.5, 0.021, 0.9, 0.15, 7.0], "220 to 240": [4.7, 0.022, 0.8, 0.12, 15.1], "240 to 260": [6.2, 0.045, 2.1, 0.19, 25.0], "260 to 280": [6.7, 0.055, 2.7, 0.22, 14.0], "280 to 300": [6.6, 0.046, 2.2, 0.2, 9.9], "300 to 320": [6.1, 0.035, 1.5, 0.16, 8.6], "320 to 340": [1.1, 0.013, 0.1, 0.08, 1.3]}}, "dielectric_response": {"method": "Perturbation theory in r²SCAN+rVV10 by our DFT code, on one shifted k-point, with the ions' part from the harmonic modes at Γ. One soft mode can dominate that part in a cell, so these are medians over cells 1, 2, 4, 5 and 6.", "known_error": "These weren't checked against measurements, and defect levels in a quenched cell's gap can inflate them. In 99 chalcogenide cells the electronic constant was a median 6% above that of a method in VASP, and the static one 9%. In cells 2 and 6, the program warned that the k-points may be too few for this response.", "electronic_dielectric_constant": 6.59, "static_dielectric_constant": 9.17, "mean_born_charges_e": {"As": 1.37, "Ge": 2.35, "Se": -1.2}}, "run_times": ["r²SCAN+rVV10 relaxation, perturbation theory with a field and Allen–Feldman sums in our DFT code, 5 runs (98 to 102 atoms): 798 to 1,411 s each on 16 vCPUs (AMD EPYC).", "r²SCAN+rVV10 relaxation, perturbation theory and Allen–Feldman sums in our DFT code (98 atoms): 932 s on 16 vCPUs (AMD EPYC)."]}